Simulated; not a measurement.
{"formula": "Rb2VCl5", "space_group": "Fmm2", "property": "orbital make-up of the electronic states", "method": {"name": "r²SCAN+U+rVV10 (U = 1 eV on V), with Löwdin's projections of the states", "program": "our DFT code", "known_error": "In our tests on eleven compounds of Cr to Ni, VASP's U, which acts on other orbitals than our DFT code's, gave the d states 1 to 9 points more of the valence edge, in one made the lowest empty state another band's, and moved the d states' centre up by up to 0.4 eV and the anion's p down by up to 0.6 in the five where those were compared, while another choice of orbitals often changes a share by 10 to 60% of itself."}, "notes": ["Our DFT code projects the states on free atoms' orbitals, made orthogonal by Löwdin's method, and our own script averages over energy, so counts and shares are approximate.", "A shell's centre is the mean energy of the middle 80% of its filled states, over all its element's atoms, and its marks are the means around their 10% and 90% points. Its count includes its share of the bonds, so a formally empty shell has one too.", "Energies are from the valence-band top, and states are counted down to −17 eV. A shell may have gaps between its marks, so its centre is a mean and needn't be a level. Weight in a distant band can pull a mark far out, and the centre too.", "The U lowers the filled states of the shell that it acts on and raises the empty ones, so these figures depend on its size.", "The shares of the highest filled and the lowest empty state are means over any states that are degenerate with them. Those within 0.3 eV can differ, since a flatter band nearby can outweigh that state.", "The rest of the states lies in shells that aren't named, such as most elements' outer s, or in no orbital, as between the atoms. Most metals' empty p shells aren't projected on, so their neighbours' counts and shares take in part of that weight.", "These states are calculated without spin–orbit coupling, which would split Rb 4p.", "The remaining notes are on the crystal's structure and ground state.", "In our tests on five chlorides and bromides, the gap in r²SCAN with a U was up to 1.5 eV too narrow.", "r²SCAN+U+rVV10 can choose the wrong magnetic order, or give one to a crystal that really has none."], "caution": "The crystal's structure or ground state is in some doubt; see the notes after the results.", "structure": {"cell": {"a": 10.192, "b": 10.597, "c": 9.04}, "sites": [["Rb", "8b", 0.25, 0.25, 0], ["V", "4a", 0, 0, 0.2107], ["Cl", "4a", 0, 0, 0.9664], ["Cl", "8c", 0, 0.2268, 0.2378], ["Cl", "8d", 0.2167, 0, 0.2811]], "relaxed_in": "r²SCAN+U+rVV10 (U = 1 eV on V)", "starting_structure": "a calculated one from the Alexandria database"}, "values": {"filled_shells": {"Rb 4p": {"electrons_per_atom": 6.0, "centre_eV": -9.74, "lower_mark_eV": -9.8, "upper_mark_eV": -9.7}, "V 3d": {"electrons_per_atom": 3.4, "centre_eV": -1.93, "lower_mark_eV": -4.9, "upper_mark_eV": -0.1}, "Cl 3p": {"electrons_per_atom": 5.6, "centre_eV": -2.55, "lower_mark_eV": -3.8, "upper_mark_eV": -1.4}}, "shares_within_0.3_eV_of_the_valence_band_top_percent": {"V 3d": 69, "Cl 3p": 29, "the rest": 2}, "shares_within_0.3_eV_of_the_conduction_band_bottom_percent": {"V 3d": 78, "Cl 3p": 20, "the rest": 3}, "shares_of_the_highest_filled_state_percent": {"V 3d": 65, "Cl 3p": 34, "the rest": 1}, "shares_of_the_lowest_empty_state_percent": {"V 3d": 78, "Cl 3p": 19, "the rest": 3}}, "ground_state": {"method": "r²SCAN+U+rVV10", "program": "our DFT code", "energy_above_hull_meV_per_atom": 69, "magnetic_order": "antiferromagnetic"}, "notes_on_the_results": {"notes": ["The highest energy at which Rb 4p holds most of the states is −9.66 eV, and the next band begins 5.15 eV above that.", "The remaining notes are on the crystal's structure and ground state.", "The crystal's relaxation moved far from the starting structure.", "The electrons with a U may settle in several states, and this is the lowest that a search found in this cell."]}, "run_times": {"this_property": ["Our DFT code, r²SCAN+U+rVV10 single point with density of states (16 atoms, 48 k-points, 384-point k-mesh for the density of states, spin-polarised): 64 s on 16 vCPUs (Intel Xeon)."]}}